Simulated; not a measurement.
{"step": "CH3NH* → CH2NH* + H*", "face": "ZrSi₂(021)", "about": "Part of a network of reactions for the thermal atomic layer deposition of ZrSi2 on itself. The slab was cut from the crystal at rev-vdW-DF2's lattice (a = 3.698, b = 14.789, c = 3.674 Å), and is 8.9 Å thick, with its lowest 56% of atoms held and Si outermost. In rev-vdW-DF2 it had the lowest surface energy, by only 2.8%, of 36 endings of 9 low-index faces that aren't polar, each in its smallest cell, at chemical potentials midway between those of the film's equilibria with its two neighbouring solids. In rev-vdW-DF2's tests of this slab with Cl, CO and an adatom, a finer k-mesh than the energies' moved an energy of adsorption by up to 0.02 eV (1.3%), a wider cell (where the site was the same) by 0.03 eV (2.3%), and more held layers by 0.10 eV (7.1%), where the percentages are of those energies' mean size. By rev-vdW-DF2's static energies this ending would take up more Si even at the film's Si-poor limit, so a lone fragment here binds to a face that would probably be partly covered.", "method": "Plane-wave PAW DFT in our DFT code. rev-vdW-DF2 made the structures and vibrations, from starts that learned potentials proposed, and r²SCAN+rVV10, optB88-vdW and RPBE are single points on those structures. optB88-vdW is close kin to rev-vdW-DF2, so their agreement shows little, and RPBE has no dispersion, so it binds large fragments too weakly. A star marks what is adsorbed. Each fragment is alone in its cell on a clean face, where a film that grows is crowded and rough. Energies are electronic, with no zero-point energy unless they say so. The slab is Zr18Si36, with its lowest 30 atoms held, in a cell of 0.92 nm² by 25 Å, with a dipole correction. Its k-mesh is 2×2 shifted for structures and 3×3 for energies, which are extrapolated from a Gaussian smearing of 0.2 eV. Each energy had a search for lower electronic states. rev-vdW-DF2's also tested for a magnet, and the other methods have spin only where it found one. Wavenumbers are with the slab held still, so by the reduced mass the stretch of a bond to one of its atoms is too low, by up to about half where that atom is much the lighter. Reactants and products are each at their lowest found, and apart, from runs that aren't among those timed here. Atoms count as bonded within 1.22 times the sum of their covalent radii plus 0.1 Å, and hollows of different stacking aren't told apart.", "search": "The learned potential PET-MAD began 18 scans and 40 guesses with the bonds half made, and refined the lowest, which it also tried at 24 other places. Another learned potential climbed from 32 copies of the lowest tops. DFT tried 2 of the lowest paths, and a lower one may exist. Moves between sites and conformers are taken to be faster than the step. One calculator jumped between all these structures, which is the likely cause of any warning on its trajectory's energy.", "known_errors": ["Against 15 barriers of small molecules on Ru, Rh, Ir and NiAl, derived from measurements (three are those of functionals that match molecular beams, one of them RPBE), the mean absolute error was 0.41 eV (46% of the mean size) in rev-vdW-DF2, 0.50 (55%) in r²SCAN+rVV10, 0.35 (39%) in optB88-vdW and 0.16 (18%) in RPBE. On average rev-vdW-DF2 put the 7 from the gas 0.56 eV (77%) too low, the 5 splittings on the surface 0.29 eV (31%) too low and the 3 recombinations 0.28 eV (22%) too high. In rev-vdW-DF2, 29 differences between them of over 0.2 eV (0.87 on average) were 58% off, and 86% had the right sign. So rev-vdW-DF2 missed our pass mark (0.2 eV and 25%, with differences under 50% off and 85% right in sign). RPBE met it. Trends between faces are barely tested. No measured case had a halogen, a precursor or a large ligand, or was on Mo or a silicide.", "A random 162 steps were searched again on PET-MAD alone, about three times as hard and from another seed. In rev-vdW-DF2 its top was over 0.1 eV lower (about 14% of a typical barrier) in 24, and that much higher in 11. Only 10 of the lower ones were converged saddles that lead to the products, and those were at most 0.5 eV lower.", "As a test of the program alone, VASP made r²SCAN+rVV10 single points on the same structures for 1099 steps of smaller fragments without spin. Its barriers differed from our DFT code's by a mean 0.004 eV (0.6% of their mean size), and by at most 0.03."], "outcome": "The top is a saddle that was converged on DFT's forces, with a negative curvature along its mode. DFT relaxations from its two sides gave the structures before and after it. Those could stop at 0.05 eV/Å, so either may be a shelf and no true minimum.", "top_above_the_reactants_eV": {"rev-vdW-DF2": 1.4, "r²SCAN+rVV10": 1.5, "optB88-vdW": 1.47, "RPBE": 1.59, "range": "0.19 eV, 13% of their mean size (0.10 eV without RPBE)"}, "reaction_energy_eV": {"rev-vdW-DF2": 0.5, "r²SCAN+rVV10": 0.45, "optB88-vdW": 0.53, "RPBE": 0.65, "range": "0.20 eV, 38% of their mean size (0.08 eV without RPBE)", "signs": "agree"}, "rates": {"about": "By transition-state theory, at kT/h over the highest in free energy of the top and the two sides, with no tunnelling, diffusion or count of equivalent paths. Where two fragments meet, a constant is per site, and is to be multiplied by both coverages. The adsorbate's atoms vibrate harmonically on a rigid slab, with imaginary modes and those under 50 cm⁻¹ raised to that, which understates the entropy of what is loosely bound.", "°C": [200, 300, 400], "forward": {"rev-vdW-DF2_zero_point_change_to_the_top_eV": -0.2, "rev-vdW-DF2_prefactor_over_the_top_at_300_°C_per_s": "2.8e+12", "log10_rate_constant_per_s": {"rev-vdW-DF2": [-0.4, 1.9, 3.5], "r²SCAN+rVV10": [-1.5, 1.0, 2.7], "optB88-vdW": [-1.2, 1.3, 3.0], "RPBE": [-2.4, 0.2, 2.1], "range": [2.0, 1.7, 1.4], "range_without_RPBE": [1.1, 0.9, 0.8]}}, "backward": {"rev-vdW-DF2_zero_point_change_to_the_top_eV": -0.06, "rev-vdW-DF2_prefactor_over_the_top_at_300_°C_per_s": "1.4e+13", "log10_rate_constant_per_s": {"rev-vdW-DF2": [4.2, 5.8, 6.9], "r²SCAN+rVV10": [2.6, 4.5, 5.8], "optB88-vdW": [3.7, 5.4, 6.6], "RPBE": [3.7, 5.4, 6.6], "range": [1.6, 1.3, 1.1], "range_without_RPBE": [1.6, 1.3, 1.1]}}}, "in_rev-vdW-DF2": {"apart": {"CH3NH*": "N to 1 Si and 1 Zr", "CH2NH*": "C to 1 Si; N to 1 Si and 1 Zr", "H*": "H to 1 Si and 1 Zr"}, "along_the_path": {"before": {"eV_against_the_top_on_the_structures_mesh": -1.36, "parting_C1–H2_Å": 1.1, "bonded": "N to 1 Si and 1 Zr"}, "top": {"eV_against_the_top_on_the_structures_mesh": 0.0, "parting_C1–H2_Å": 1.8, "bonded": "C to 1 Zr; H to 1 Si and 1 Zr; N to 1 Si and 1 Zr"}, "after": {"eV_against_the_top_on_the_structures_mesh": -0.29, "parting_C1–H2_Å": 2.65, "bonded": "C to 1 Zr; H to 1 Si and 1 Zr; N to 1 Si and 1 Zr"}}, "at_the_top": {"bonds_to_the_slab_Å": {"C1–Zr(s)": [2.49], "H2–Si(s)": [1.68], "H2–Zr(s)": [2.11], "N5–Si(s)": [1.8], "N5–Zr(s)": [2.37]}, "own_bonds_Å": {"C1–H3": 1.1, "C1–H4": 1.09, "C1–N5": 1.4, "N5–H6": 1.03}, "bader_charge_e": -1.24, "bader_charges_e": {"C1": 0.19, "H2": -0.44, "H3": 0.05, "H4": 0.05, "N5": -1.49, "H6": 0.4}, "work_function_eV": {"clean": 4.95, "with_it": 4.36}, "d_band_centre_of_the_bonded_atoms_when_clean_eV": 1.3, "largest_move_of_a_slab_atom_Å": 0.32, "wavenumbers_cm-1": "491i 138 259 289 385 510 583 634 849 901 1068 1177 1219 1315 1417 2963 3081 3301", "structure_Å": "C1 0.00 0.00 1.30; H2 -0.59 1.46 0.43; H3 0.93 0.57 1.39; H4 -0.69 0.05 2.14; N5 0.14 -1.26 0.70; H6 -0.46 -2.02 1.05; Zr(s) -1.06 -0.07 -0.96; Si(s) -1.72 2.64 0.02; Si(s) 1.27 -1.64 -0.65"}}, "run_times": ["a search for a fragment's poses with the learned potential PET-MAD (60 atoms): 140 s on 16 vCPUs (Intel Xeon).", "a search for a step's saddles with the learned potential PET-MAD (60 atoms): 310 s on 16 vCPUs (AMD EPYC).", "rev-vdW-DF2 search for a saddle and its ends in our DFT code, with the learned potential PET-MAD choosing the steps (60 atoms): 544 s on 16 vCPUs (Intel Xeon).", "rev-vdW-DF2 relaxation of a slab in our DFT code (54 atoms): 18 s on 16 vCPUs (AMD EPYC).", "rev-vdW-DF2 single point on a slab in our DFT code, with a search for lower electronic states, 3 runs (54 to 60 atoms): 11 to 175 s each on 16 vCPUs (AMD EPYC).", "r²SCAN+rVV10 single point on a slab in our DFT code, with a search for lower electronic states, 2 runs (54 to 60 atoms): 105 to 114 s each on 16 vCPUs (Intel Xeon).", "optB88-vdW single point on a slab in our DFT code, with a search for lower electronic states, 2 runs (54 to 60 atoms): 50 to 75 s each on 16 vCPUs (Intel Xeon).", "RPBE single point on a slab in our DFT code, with a search for lower electronic states, 2 runs (54 to 60 atoms): 16 to 40 s each on 16 vCPUs (AMD EPYC, Intel Xeon).", "searches for saddles and their ends with a learned potential, and not DFT (60 atoms): 21 s on one shared H100.", "rev-vdW-DF2 force constants of an adsorbate by finite differences in our DFT code (60 atoms): 174 s on 16 vCPUs (AMD EPYC)."]}